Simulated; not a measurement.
{"formula": "SrPdSn2", "space_group": "Cmcm", "property": "plasma frequency and Fermi velocity", "method": {"name": "r²SCAN", "program": "The DFT code and BoltzTraP2 26.3.1", "known_error": "In our tests on 28 metals, its plasma frequencies missed the measured ones by 13% in the median and were mostly too high, most of all in the magnets Fe and FeSn, at 1.7 and 2.6 times the measured."}, "notes": ["BoltzTraP2 interpolated the bands from 1224 irreducible k-points. The sums over the Fermi surface are at 300 K, without spin–orbit coupling. The plasma frequency is Drude's, unscreened. All electrons are taken to have one mean free path λ, which isn't calculated. Correlations that make electrons heavier are left out."], "structure": {"cell": {"a": 4.444, "b": 12.043, "c": 7.619}, "sites": [["Sr", "4c", 0, 0.061, 0.25], ["Pd", "4c", 0, 0.79, 0.25], ["Sn", "8f", 0, 0.3454, 0.05]], "relaxed_in": "r²SCAN", "starting_structure": "a calculated one from the Alexandria database"}, "values": {"plasma_frequency_eV": 4.31, "rms_fermi_velocity_1e5_m_per_s": 7.53, "resistivity_times_mean_free_path_1e-16_ohm_m2": 20.9, "lowest_plasma_frequency_eV": 4.05, "highest_plasma_frequency_eV": 4.47, "resistivity_times_mean_free_path_along_best_axis_1e-16_ohm_m2": 18.5, "resistivity_times_mean_free_path_along_worst_axis_1e-16_ohm_m2": 24.3}, "ground_state": {"method": "r²SCAN", "program": "dft", "energy_above_hull_meV_per_atom": 9, "magnetic_order": "none"}, "notes_on_the_results": {"notes": ["The plasma frequency is 4.47 eV along a, 4.40 along c and 4.05 along b, with a root mean square of 4.31. On their own k-mesh, these sums have 0.32 states per eV and atom at the Fermi level.", "The resistivity times λ is 18.5 × 10⁻¹⁶ Ω m² along c, 20.6 along a and 24.3 along b, with a harmonic mean of 20.9.", "The remaining notes are on the crystal's structure and ground state.", "The crystal lies 9 meV per atom above another structure of this formula, one built by analogy with a form of SrNiSn₂, in space group Cmcm too but with its atoms arranged differently."]}, "run_times": {"this_property": ["r²SCAN single point with band energies (8 atoms, 240 k-points, bands at 83 k-points): 36 s on 4 vCPUs (AMD EPYC).", "r²SCAN single point with band energies, 6 runs (8 atoms, 240 k-points): from 10 s (bands at 192 k-points) to 25 s (bands at 1,224 k-points) on 16 vCPUs (AMD EPYC), summing to 99 s.", "BoltzTraP2, band interpolation and Boltzmann transport, 4 runs (8 atoms, 5 bands): from 5 s (83 irreducible k-points) to 21 s (1,224 irreducible k-points) on 4 vCPUs (AMD EPYC), summing to 43 s.", "Together these used 32 vCPU-minutes."]}}